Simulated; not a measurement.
{"formula": "PbSnV2O8", "space_group": "C2/m", "property": "effective masses", "method": {"name": "r²SCAN without spin–orbit coupling or phonons, as the bare bands' conductivity masses, averaged over each edge's carriers at 300 K", "program": "The DFT code and BoltzTraP2 26.3.1", "known_error": "In our tests against HSE06 with spin–orbit coupling, r²SCAN's mean masses were 8% off for the electrons of 12 semiconductors and 13% off for the holes of nine, which were mostly too light."}, "notes": ["A carrier's mass is the harmonic mean over directions.", "The distance to the next band is the least at one k-point, among the states within 0.1 eV of the edge.", "Spin–orbit coupling on its heavy atoms can change the masses markedly.", "Coordinates of k are in the reciprocal axes of the conventional cell.", "The remaining notes are on the crystal's structure and ground state.", "In our tests on thirteen oxides of pentavalent V, the gap in r²SCAN was from 13% narrower than the measured one to 30% wider, and more often wider."], "caution": "Some of these results are doubtful; see the notes after them.", "structure": {"cell": {"a": 8.655, "b": 5.725, "c": 7.328, "beta": 91.18}, "sites": [["Pb", "2a", 0, 0, 0], ["Sn", "2c", 0, 0, 0.5], ["V", "4i", 0.3656, 0, 0.7208], ["O", "4i", 0.2322, 0, 0.5496], ["O", "4i", 0.2869, 0, 0.923], ["O", "8j", 0.0225, 0.2438, 0.2957]], "relaxed_in": "r²SCAN", "starting_structure": "a calculated one from the Open Quantum Materials Database"}, "values": {"electron_mass_mₑ": 2.9, "electron_masses_by_direction_mₑ": {"along b": 1.5, "along a": 3.1, "along c": 32}, "electron_density_of_states_mass_mₑ": 7.7, "effective_density_of_conduction_states_at_300_K_per_cm3": 5.3e+20, "conduction_bottom_at": "near k = (0, 0.67, 0)", "distance_to_the_next_conduction_band_eV": 0.25, "hole_mass_mₑ": 1.8, "hole_masses_by_direction_mₑ": {"at 2° from c": 0.66, "at 2° from the normal to the bc plane": 12, "along b": 44}, "hole_density_of_states_mass_mₑ": 8.0, "effective_density_of_valence_states_at_300_K_per_cm3": 5.7e+20, "valence_top_at": "near k = (0.31, 0.05, −0.48)", "distance_to_the_next_valence_band_eV": 0.27}, "ground_state": {"method": "r²SCAN", "program": "dft", "energy_above_hull_meV_per_atom": 0, "magnetic_order": "none"}, "notes_on_the_results": {"notes": ["HSE06 puts the conduction bottom near k = (0.01, 0.57, −0.5), so the electrons' masses may differ from these."]}, "run_times": {"this_property": ["r²SCAN single point with band energies, 2 runs (12 atoms, 48 k-points): 7 s (bands at 2 k-points) and 19 s (bands at 82 k-points) on 4 vCPUs (Intel Xeon).", "r²SCAN single point with band energies, 4 runs (12 atoms, 48 k-points): from 6 s (bands at 320 k-points) to 12 s (bands at 300 k-points) on 16 vCPUs, summing to 31 s.", "BoltzTraP2, band interpolation and Boltzmann transport (12 atoms, 5 bands, 608 irreducible k-points): 8 s on 4 vCPUs (AMD EPYC).", "Together these used 11 vCPU-minutes."]}}